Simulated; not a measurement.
{"formula": "Ni2IrSi", "space_group": "P4/mmm", "property": "Mössbauer parameters", "of": {"nucleus": "193Ir"}, "method": {"name": "r²SCAN", "program": "dft", "known_error": "These runs use the DFT code's usual PAW data, as the ground state did."}, "notes": ["The hyperfine field rests on the calculated magnetic order, leaves out its orbital and dipolar parts, which can be as large, and isn't given as a value. It has hardly been tested at this nucleus, and may be several times off.", "Spin–orbit coupling is left out, which can move the gradients at and beside Ir. In our tests it moved some heavy elements' by next to nothing, and Bi's in Bi₂Se₃ by over half.", "The gradients are those of the magnetic state, whose order, uneven filling of the orbitals or slight distortion can give a site a gradient or an asymmetry that the structure's symmetry forbids.", "The line was fitted to shifts from −2.26 to +0.26 mm/s, so one outside that range may be further off."], "caution": "The crystal's structure or ground state is in some doubt; see the notes after the results.", "values": {"sites": {"Ir": {"isomer_shift_mm_per_s": 0.32, "quadrupole_splitting_mm_per_s": -3.49, "Vzz_1e21_V_per_m2": -22.6, "asymmetry": 0, "Vzz_axis": "along c", "contact_hyperfine_field_T": null}}}, "structure": {"cell": {"a": 3.541, "c": 3.721}, "sites": [["Ni", "2e", 0, 0.5, 0.5], ["Ir", "1a", 0, 0, 0], ["Si", "1c", 0.5, 0.5, 0]], "relaxed_in": "r²SCAN", "starting_structure": "a calculated one from the Alexandria database"}, "ground_state": {"method": "r²SCAN", "program": "dft", "energy_above_hull_meV_per_atom": 51, "magnetic_order": "ferromagnetic"}, "notes_on_the_results": {"notes": ["The parameters are for atoms at rest. Velocities are for the γ ray of 73 keV. The splitting has the sign of eQVzz, for the ground level's tabulated quadrupole moment Q of +751 mb (Stone, IAEA, INDC(NDS)-0833, 2021).", "At Ir the calculation gives a contact hyperfine field of −39.6 T, counted as positive along the crystal's net spin moment.", "By Löwdin's projections in the DFT code, Ir's d orbitals hold 8.12 electrons, and dxy + dx²−y² − (dxz + dyz)/2 − dz² is −0.08, with z along the axis of Vzz. These counts move charge from anions to cations, so they compare only between sites with like neighbours, and to about 0.03 electron. A positive imbalance makes Vzz more positive, but uneven p orbitals, which aren't counted, often outweigh it.", "The isomer shift is against Ir metal, from the density at the nucleus by a straight line that is fitted to the measured shifts of 7 sites. So few sites make the known error itself unsure, and five of them are complex ions, which we calculated in salts of our own choice.", "The remaining notes are on the crystal's structure and ground state.", "Another structure of this formula, one from Alexandria in space group Fmmm, lies 32 meV per atom below the crystal.", "DFT often gives a metal weak moments that the real one lacks, so this one's may not be real."]}, "run_times": {"this_property": ["r²SCAN single point with electric field gradients (4 atoms, 20,328 k-points, spin-polarised): 59 s on 16 vCPUs (Intel Xeon).", "r²SCAN single point with electric field gradients on a coarser k-mesh as a check (4 atoms, 8,192 k-points, spin-polarised): 1.7 min on 4 vCPUs (Intel Xeon).", "r²SCAN single point (4 atoms, 4,704 k-points, spin-polarised): 96 s on 4 vCPUs (Intel Xeon).", "Together these used 29 vCPU-minutes."]}}